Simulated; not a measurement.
{"formula": "MnFeRuGe", "space_group": "F-43m", "property": "magnetocrystalline anisotropy and orbital moments", "method": {"name": "r²SCAN with spin–orbit coupling, in the projected form, by second variation, summed by tetrahedra", "program": "dft", "known_error": "On 20 ferromagnetic metals in our tests, given their measured structures and orders, it had the measured easy direction for 16 and the anisotropy constant within a factor of two for 10, but another order can reverse its sign. r²SCAN has no unique form for spins that can tilt. On 60 random magnets with small cells, in the DFT code but with smearing, older PAW data and coarser k-meshes, the spin–orbit part in its multicollinear form, which we trust less, differed from the projected form's by a median of 21%, and had the other sign for 6. In the projected form, second variation came within 10% of self-consistent runs for 56 of the 58 of those that had both."}, "notes": ["The anisotropy is for 0 K, and includes the dipolar energy. We haven't tested the orbital moments against measurements.", "The remaining notes are on the crystal's structure and ground state.", "r²SCAN puts the magnetic metals Cr, Fe and Co too low in energy beside many of their compounds, so one that has been made can seem unstable, most of all where that element is among its competing phases.", "r²SCAN can give a metal moments that are too large, or that the real one lacks, and can choose the wrong order."], "caution": "The crystal's structure or ground state is in some doubt; see the notes after the results.", "structure": {"cell": {"a": 5.892}, "sites": [["Mn", "4a", 0, 0, 0], ["Fe", "4c", 0.25, 0.25, 0.25], ["Ru", "4d", 0.75, 0.75, 0.75], ["Ge", "4b", 0.5, 0.5, 0.5]], "relaxed_in": "r²SCAN", "starting_structure": "a calculated one from the Open Quantum Materials Database"}, "values": {"anisotropy_constant_MJ_per_m3": 0.59, "anisotropy_energy_meV_per_magnetic_atom": 0.094, "easy_axis": "[1 −1 1]", "direction_is_clear_of_the_k_point_error": true, "orbital_moments_μB": {"spins along [1 −1 1]": {"Mn": 0.024, "Fe": 0.033, "Ge": -0.003}, "spins along [110]": {"Mn": 0.024, "Fe": 0.043, "Ge": 0.001}}}, "ground_state": {"method": "r²SCAN", "program": "dft", "energy_above_hull_meV_per_atom": 92, "magnetic_order": "antiferromagnetic"}, "notes_on_the_results": {"notes": ["In the calculated order, spins are opposed in 1/4 of the Fe–Mn pairs at 2.55 Å. The real crystal's pattern can be another.", "Spin–orbit coupling is added to the collinear state by second variation. In r²SCAN the spin moments within atomic spheres are Mn ±3.27, Fe ±1.98, Ge ±0.03 μB. The magnetic atoms are taken to be those of Mn and Fe.", "The easy axis is [1 −1 1]. Spins at right angles to it, along [110], cost 0.094 meV per magnetic atom more, so K = 0.59 MJ/m³, to within about 0.11 from the k-points and how they are summed. The order has less symmetry than the crystal, and this is for the domain whose spins are reversed by the shortest step along [101] and kept by that along [011].", "In meV per magnetic atom, the energy along [110] less that along [1 −1 1] is made of +0.170 from spin–orbit coupling in second variation with smearing, +0.034 from removing the smearing and −0.109 from the dipolar fields between the atoms (without a sample's shape). Half the change in each element's spin–orbit energy is Mn +0.014, Fe +0.094, Ru +0.070, Ge −0.014. That splits what two elements cause together equally between them, and would add up to the first part if second order were exact.", "Orbital moments are means over a site's atoms, projected on orthogonalised (Löwdin) atomic orbitals, in second variation, and positive where parallel to the atom's spin.", "The dipolar part is summed over the spin density of the run without spin–orbit coupling. It leaves out each atom's field on itself, taking an atom to be all the points that lie nearest to it.", "In its projected form, r²SCAN sees the spin density only along the direction that is being tested, so a tilt of the spins away from that direction has no exchange field.", "The finest k-mesh has 10,584 points. The directions' energies are summed on it by tetrahedra, which have no smearing but converge more slowly with the k-mesh. The density, the spin and orbital moments and the elements' shares have a Gaussian smearing of 0.1 eV. The PAW data and the cutoff, of 561 eV, are the defaults of the DFT code.", "The remaining notes are on the crystal's structure and ground state.", "In its magnetic order, a distortion strains the crystal by up to 1.3% and shifts atoms by up to 0.04 Å, which is averaged out in the structure that is given."]}, "run_times": {"this_property": ["r²SCAN single point (8 atoms, 392 k-points, spin-polarised): 17 s on 4 vCPUs (Intel Xeon).", "NumPy and SciPy, dipolar sum over the spin density: 2 s on 4 vCPUs (Intel Xeon).", "r²SCAN single point with force-theorem magnetic anisotropy, continued from the converged state, 3 runs (8 atoms, 392 k-points, spin-polarised): from 70 s to 12 min (10,584-point k-mesh for the non-self-consistent bands) on 4 vCPUs (Intel Xeon), summing to 18 min.", "Together these used 72 vCPU-minutes."]}}